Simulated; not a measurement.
{"formula": "FePd", "space_group": "P4/mmm", "property": "dilute substitutional solute", "of": {"solute": "Mn"}, "method": {"name": "r²SCAN supercell, relaxed in a fixed cell and corrected for its strain", "program": "dft", "known_error": "In pure non-magnetic metals, plain r²SCAN missed 22 measured heats of solution by 0.13 eV on average and up to 0.5, 32 changes of volume by 0.6 Å³ and up to 3.8, with transition metals' the worst, and 18 bindings with a vacancy by 0.07 eV and up to 0.2, and all three heats at saturation were 0.3 to 0.7 eV too high; no compound was checked; no magnet was checked in this functional."}, "notes": ["One atom of Mn took the place of one of Fe or Pd in a ferromagnetic supercell of 64 atoms that repeats every 10.7 Å, and the atoms were relaxed in the fixed cell. Each of two unlike sites was calculated.", "No site between the atoms was calculated. Each relaxation kept its starting symmetry, so a lower form with less would have been missed. Zero-point motion and the entropy of vibrations are left out.", "The remaining notes are on the crystal's structure and ground state.", "r²SCAN puts the magnetic metals Cr, Fe and Co too low in energy beside many of their compounds, so one that has been made can seem unstable, most of all where that element is among its competing phases.", "r²SCAN can give a metal moments that are too large, or that the real one lacks, and can choose the wrong order."], "structure": {"cell": {"a": 2.706, "c": 3.738}, "sites": [["Fe", "1a", 0, 0, 0], ["Pd", "1d", 0.5, 0.5, 0.5]], "relaxed_in": "r²SCAN", "starting_structure": "a calculated one from the Materials Project"}, "values": {"replaces": "Fe", "heat_of_solution_from_its_element_eV": -0.51, "chemical_potential_of_the_replaced_atom_for_that_heat_from_its_element_eV": -0.02, "heat_of_solution_at_saturation_eV": 0.39, "change_of_volume_Å3_per_solute_atom": 2.7, "solute_moment_μB": 4.0}, "ground_state": {"method": "r²SCAN", "program": "dft", "energy_above_hull_meV_per_atom": 7, "magnetic_order": "ferromagnetic"}, "notes_on_the_results": {"notes": ["Its heat of solution on Fe is −0.51 eV, counted from antiferromagnetic δ-Mn (space group Im-3m, lower in r²SCAN than its usual form), so dissolving it gives off heat. That is for the growth of the host that favours the solute most, with a chemical potential, counted from the element at 0 K, of −0.02 eV for Fe, in equilibrium with solid FePd₂ from Alexandria. It would be 0.24 eV on Pd, in the growth that favours each. At saturation the heat on Fe is 0.39 eV, with chemical potentials, counted from the elements at 0 K, of −0.90 eV for Mn and −0.02 eV for Fe, in equilibrium with solid Fe₃Pd from our own calculations and solid MnPd₂ from the Materials Project. The higher that is, the less dissolves.", "Relaxing moves the nearest atoms: 8 Pd by 0.01 Å inwards on average; 4 Fe by 0.11 Å outwards on average. By the cell's stress and the host's bulk modulus, each atom of Mn would swell the crystal by 2.7 Å³, or 20% of a mean atom's volume. The Mn has a moment of 3.99 μB, along the host's. It changes the crystal's net moment by +0.83 μB."]}, "run_times": {"this_property": ["Choice of a supercell: 4 s on 16 vCPUs (AMD EPYC).", "r²SCAN single point, 3 runs (2 atoms, 6,144 k-points, spin-polarised): 15 to 19 s each on 4 vCPUs (AMD EPYC), summing to 51 s.", "r²SCAN single point, 6 runs (64 atoms, spin-polarised): from 36 s (16 k-points) to 4.0 min (192 k-points) on 16 vCPUs, summing to 11 min.", "r²SCAN relaxation in a fixed cell, 6 runs (64 atoms, 16 k-points, spin-polarised): from 57 s (3 steps) to 94 s (5 steps) on 16 vCPUs (AMD EPYC), summing to 7.0 min.", "Together these used 4.8 vCPU-hours.", "Its runs, timed or not, include those on the perfect crystal, but not any shared ones behind its elements' energies and its competing phases."]}}